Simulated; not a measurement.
{"material": "amorphous SiO₂/largely crystalline HfO₂ with an oxide layer of 50% In and 50% Ti", "family": "dipole layers between amorphous silica and largely crystalline hafnia", "design": {"dopant": "In", "codopant": "Ti", "share": 50}, "added_cations_1e14_per_cm2": {"In": 3.63, "Ti": 3.63}, "method": "Learned potentials made this structure. NEP89 quenched the two films, and PET-MAD relaxed them, and then, with every mass set to 25 u, melted the middle of the stack at 5000 K, held it at 3200 K for 4.5 ps, cooled it to 1400 K in 9 ps and then to 100 K, and relaxed it. r²SCAN at 500 eV (PAW, Γ point, dipole correction) then relaxed it for up to 12 steps, towards 0.12 eV/Å. Atoms tagged 0 stayed where the potentials put them, and those tagged 2 moved as one body. The undoped stacks' and crystalline oxides' values were calculated beforehand in the DFT code, with the same PAW files. A threshold shift is the vacuum step of a blank, which is the same stack with a layer of HfO₂, less this stack's.", "check_against_measurements": "This method missed its check: for six elements, differences between mean shifts were 0.32 V off, where 0.25 was allowed and predicting no change gives 0.44. That supports a large change's direction, and not its size. The other quantities are unchecked. No measured shift was compared for In. Measured with Ti alone, in other stacks: about +0.25 V for 1 nm of its oxide (Maeng et al., Applied Physics Letters 96, 082905, 2010).", "limits": "There is no silicon channel, gate metal or fixed charge, and the layer was put at the interface by hand. The potentials have no explicit long-range electrostatics. PET-MAD's energies favour large dipoles more than r²SCAN's do, so it probably exaggerates differences between layers. The slab's free faces can set its gap. The melt's height is fixed by an assumed volume for each oxide, which the added thickness mostly repeats.", "note": "This is one small glass. Its step scatters from glass to glass by 0.6 to 1.2 V, depending on the layer, so only the mean of many is a prediction. A state's shares are as the DFT code divides it among the atoms, and another division would give other shares.", "zero_of_the_shifts": "The blank only adds HfO₂ to HfO₂, which should shift nothing, yet its vacuum step lies 0.26 ± 0.05 V from that of the stack with no layer, for an unknown cause. So the zero of these shifts is unsure by about that much, and those from the blank were mostly more negative than the measured ones. This layer's mean shift is negative from the blank and positive from the stack with no layer, so the calculation doesn't show which way it moves a threshold.", "threshold_shift_of_all_cells_V": {"mean": -0.048, "standard_error": 0.059, "cells": 126, "mean_from_the_stack_with_no_layer": 0.223}, "r2SCAN": {"vacuum_step_hafnia_less_silica_eV": -2.601, "slab_gap_eV": 3.478, "highest_filled_state_shares": {"O": 0.95, "Si": 0.01, "Hf": 0.02, "Ti": 0.0, "In": 0.01}, "lowest_empty_state_shares": {"O": 0.4, "Si": 0.0, "Hf": 0.55, "Ti": 0.03, "In": 0.01}, "threshold_shift_V": 1.139, "largest_force_left_eV_per_angstrom": 0.278, "dopants": {"In": {"effective_coordination_number": 5.04, "oxygen_bond_angstrom": 2.139, "share_of_its_oxygens_on_Si": 0.26, "share_of_its_oxygens_on_Hf": 0.79}, "Ti": {"effective_coordination_number": 4.19, "oxygen_bond_angstrom": 1.847, "share_of_its_oxygens_on_Si": 0.35, "share_of_its_oxygens_on_Hf": 0.59}}, "Si_O_Si_bridges": 41, "oxygens_on_one_Si": 14, "O_O_bonds": 0}, "structure_from_the_learned_potentials": {"cell_angstrom": [10.5, 10.5, 29.0], "elements": "O Si O O O O O O O O O O O Si Si Si O O Si Si O O O O Si Si O Si Si O Si O Si O O O O Si O Si Si O O O Si O O O O O Si O O O O O O O Si O Si O Si O O Si Si Si Si O O O Hf O O Hf Hf O O O O O O O O O O O O Hf O O O Hf O Hf O O O O O O Hf O Hf O O Hf Hf Hf O O Hf O O O Hf Hf O O O O Hf O Hf Hf O Hf O Hf O Hf O O Hf Hf O O O Hf O O O Hf O Ti O Ti In O Ti In O Ti O O O O In O O O O In O O", "tags": "0110011100010000110011011111000110010011100000101001011000011110001100111112112222211121222111121121222111221121222211221121212211222112221112121111111111111111111111", "positions_angstrom": [[9.02, 7.674, 6.093], [8.413, 7.426, 12.186], [3.244, 5.937, 10.602], [6.569, 7.898, 8.702], [5.704, 0.952, 7.744], [1.839, 8.334, 12.334], [7.664, 6.194, 12.987], [2.625, 1.857, 9.511], [7.184, 9.766, 6.155], [5.627, 4.313, 5.526], [6.888, 3.154, 7.411], [0.195, 2.13, 10.244], [9.786, 10.264, 6.052], [10.114, 6.482, 6.431], [3.222, 9.884, 6.373], [6.782, 3.162, 5.783], [9.934, 7.311, 12.664], [7.027, 6.872, 15.623], [4.653, 4.762, 6.792], [9.652, 3.538, 6.067], [5.725, 6.308, 10.43], [0.8, 6.687, 10.528], [3.261, 10.345, 7.925], [5.452, 2.8, 9.774], [7.1, 7.57, 17.073], [1.945, 5.975, 9.637], [2.035, 9.9, 10.244], [0.908, 7.028, 12.118], [9.175, 4.836, 8.689], [6.327, 1.685, 5.292], [5.993, 0.391, 6.22], [7.518, 9.985, 10.482], [2.843, 9.293, 11.516], [0.166, 2.249, 5.926], [3.303, 5.57, 6.368], [8.656, 0.784, 12.678], [5.41, 5.811, 7.758], [2.508, 6.942, 6.785], [4.1, 8.41, 10.965], [5.916, 2.889, 11.313], [7.807, 8.716, 9.47], [2.224, 7.022, 8.377], [3.272, 8.268, 6.292], [9.987, 6.098, 8.023], [8.67, 9.215, 6.583], [1.891, 0.118, 5.751], [8.378, 7.588, 10.549], [4.352, 3.371, 7.629], [6.032, 10.442, 12.674], [10.084, 5.055, 5.62], [0.534, 0.724, 6.455], [9.49, 4.387, 10.207], [1.067, 7.062, 6.073], [3.386, 10.43, 12.52], [5.884, 4.315, 12.077], [8.748, 9.251, 8.205], [8.274, 3.358, 5.211], [9.363, 3.619, 7.65], [5.638, 2.512, 8.217], [4.871, 2.104, 12.257], [7.539, 10.213, 12.141], [4.71, 6.615, 12.794], [1.636, 2.942, 10.206], [4.597, 10.316, 5.652], [0.81, 0.624, 8.084], [6.348, 6.304, 8.958], [4.685, 0.721, 13.072], [4.424, 6.84, 11.205], [2.168, 0.381, 8.974], [7.698, 5.417, 8.953], [7.454, 2.442, 11.156], [1.644, 4.379, 9.349], [1.627, 6.425, 20.011], [3.439, 6.088, 16.357], [6.853, 2.743, 17.449], [2.069, 0.783, 23.356], [2.422, 1.262, 20.037], [7.644, 5.593, 19.656], [3.818, 7.181, 23.788], [3.818, 9.988, 23.729], [7.317, 9.99, 23.736], [7.32, 1.932, 23.787], [3.818, 4.739, 23.734], [7.482, 2.866, 20.162], [3.499, 3.01, 20.088], [4.265, 8.469, 19.779], [9.058, 4.786, 21.78], [3.481, 9.185, 16.927], [9.067, 7.507, 21.972], [9.067, 0.785, 23.359], [5.567, 10.034, 21.775], [7.716, 3.732, 14.528], [5.766, 6.972, 17.969], [5.739, 9.754, 19.256], [2.148, 1.255, 18.101], [2.068, 6.033, 23.361], [0.075, 5.425, 19.406], [4.137, 2.824, 16.927], [9.057, 10.034, 21.774], [0.429, 1.468, 20.35], [7.316, 4.741, 23.742], [5.567, 4.785, 21.779], [5.569, 0.784, 23.36], [6.649, 9.128, 17.255], [5.697, 6.187, 19.866], [4.409, 0.721, 19.852], [3.818, 1.929, 23.786], [0.319, 3.37, 22.26], [8.866, 2.025, 14.322], [5.058, 2.5, 18.749], [2.066, 4.781, 21.778], [8.838, 4.801, 17.231], [3.82, 8.619, 22.258], [2.069, 2.255, 21.969], [5.568, 7.506, 21.975], [2.066, 10.03, 21.773], [3.618, 7.431, 17.777], [0.274, 5.579, 17.25], [0.316, 9.989, 23.726], [0.319, 7.181, 23.786], [9.426, 1.019, 16.137], [0.346, 8.046, 20.244], [0.319, 8.618, 22.256], [9.781, 3.273, 12.733], [7.318, 3.375, 22.263], [8.97, 1.46, 19.951], [7.32, 7.183, 23.789], [3.819, 3.37, 22.26], [0.037, 3.052, 15.039], [3.47, 0.593, 16.449], [0.32, 1.93, 23.785], [9.067, 6.036, 23.364], [5.571, 2.257, 21.974], [7.073, 8.239, 20.163], [0.548, 2.083, 16.742], [5.569, 6.034, 23.364], [9.068, 2.258, 21.972], [0.317, 4.74, 23.732], [8.623, 7.434, 17.658], [1.169, 3.933, 13.398], [5.335, 0.69, 17.655], [2.068, 7.504, 21.971], [9.429, 2.572, 18.405], [7.318, 8.624, 22.26], [1.541, 4.035, 17.071], [7.829, 3.97, 18.525], [1.454, 5.782, 12.949], [9.251, 2.823, 11.088], [8.972, 7.205, 19.675], [7.673, 0.226, 19.109], [3.292, 4.334, 16.081], [7.522, 0.542, 16.969], [7.13, 1.197, 15.035], [5.905, 5.436, 13.443], [7.852, 8.781, 12.818], [1.981, 3.223, 11.756], [3.595, 6.069, 19.548], [5.116, 4.585, 14.905], [8.534, 5.59, 15.048], [1.618, 7.015, 18.067], [4.482, 1.037, 14.668], [1.752, 1.013, 15.638], [10.467, 6.0, 15.383], [5.931, 2.79, 15.437], [2.7, 3.687, 14.583], [5.71, 4.394, 18.913]]}, "structure_after_r2SCAN": {"cell_angstrom": [10.5, 10.5, 29.0], "elements": "O Si O O O O O O O O O O O Si Si Si O O Si Si O O O O Si Si O Si Si O Si O Si O O O O Si O Si Si O O O Si O O O O O Si O O O O O O O Si O Si O Si O O Si Si Si Si O O O Hf O O Hf Hf O O O O O O O O O O O O Hf O O O Hf O Hf O O O O O O Hf O Hf O O Hf Hf Hf O O Hf O O O Hf Hf O O O O Hf O Hf Hf O Hf O Hf O Hf O O Hf Hf O O O Hf O O O Hf O Ti O Ti In O Ti In O Ti O O O O In O O O O In O O", "tags": "0110011100010000110011011111000110010011100000101001011000011110001100111112112222211121222111121121222111221121222211221121212211222112221112121111111111111111111111", "positions_angstrom": [[9.02, 7.674, 6.093], [8.555, 7.267, 12.099], [3.375, 5.736, 10.427], [6.569, 7.898, 8.702], [5.704, 0.952, 7.744], [1.648, 8.462, 12.368], [7.68, 6.082, 12.858], [2.672, 1.861, 9.462], [7.184, 9.766, 6.155], [5.627, 4.313, 5.526], [6.888, 3.154, 7.411], [0.269, 2.151, 10.221], [9.786, 10.264, 6.052], [10.114, 6.482, 6.431], [3.222, 9.884, 6.373], [6.782, 3.162, 5.783], [10.012, 6.828, 12.665], [7.719, 6.763, 15.528], [4.653, 4.762, 6.792], [9.652, 3.538, 6.067], [5.79, 6.354, 10.463], [0.957, 6.669, 10.549], [3.261, 10.345, 7.925], [5.499, 2.733, 9.773], [7.84, 7.359, 17.005], [2.009, 5.921, 9.582], [2.05, 9.959, 10.288], [1.042, 6.974, 12.139], [9.175, 4.836, 8.689], [6.327, 1.685, 5.292], [5.993, 0.391, 6.22], [7.626, 9.896, 10.47], [2.793, 9.266, 11.546], [0.166, 2.249, 5.926], [3.303, 5.57, 6.368], [8.914, 0.688, 12.516], [5.41, 5.811, 7.758], [2.508, 6.942, 6.785], [3.913, 8.241, 10.969], [6.038, 2.769, 11.27], [7.858, 8.65, 9.442], [2.224, 7.022, 8.377], [3.272, 8.268, 6.292], [9.987, 6.098, 8.023], [8.67, 9.215, 6.583], [1.891, 0.118, 5.751], [8.502, 7.505, 10.482], [4.352, 3.371, 7.629], [6.257, 10.201, 12.641], [10.084, 5.055, 5.62], [0.534, 0.724, 6.455], [9.533, 4.43, 10.211], [1.067, 7.062, 6.073], [3.559, 10.288, 12.538], [5.901, 4.22, 11.947], [8.748, 9.251, 8.205], [8.274, 3.358, 5.211], [9.363, 3.619, 7.65], [5.638, 2.512, 8.217], [5.094, 1.906, 12.236], [7.78, 10.085, 12.097], [4.67, 6.486, 12.77], [1.704, 2.971, 10.136], [4.597, 10.316, 5.652], [0.81, 0.624, 8.084], [6.348, 6.304, 8.958], [4.925, 0.511, 13.02], [4.397, 6.718, 11.174], [2.168, 0.381, 8.974], [7.698, 5.417, 8.953], [7.587, 2.392, 11.156], [1.623, 4.365, 9.228], [2.333, 6.138, 19.819], [3.967, 5.852, 16.038], [7.43, 2.47, 17.376], [2.865, 0.525, 23.232], [3.134, 1.025, 19.939], [8.291, 5.411, 19.586], [4.614, 6.924, 23.664], [4.614, 9.731, 23.604], [8.113, 9.733, 23.612], [8.116, 1.674, 23.663], [4.615, 4.482, 23.61], [8.388, 2.741, 20.058], [4.2, 2.8, 19.966], [5.087, 8.146, 19.844], [9.855, 4.528, 21.656], [4.17, 8.842, 16.875], [9.863, 7.25, 21.848], [9.864, 0.528, 23.234], [6.363, 9.776, 21.651], [8.222, 3.43, 14.578], [6.473, 6.717, 17.834], [6.437, 9.541, 19.196], [2.898, 1.063, 18.004], [2.865, 5.776, 23.237], [0.758, 5.137, 19.244], [4.695, 2.647, 16.724], [9.854, 9.777, 21.65], [1.177, 1.327, 20.275], [8.112, 4.484, 23.618], [6.364, 4.528, 21.655], [6.366, 0.526, 23.236], [7.418, 8.905, 17.268], [6.385, 6.065, 19.786], [5.102, 0.493, 19.783], [4.614, 1.672, 23.662], [1.115, 3.112, 22.136], [9.342, 1.76, 14.201], [5.593, 2.293, 18.519], [2.862, 4.524, 21.654], [9.41, 4.519, 17.171], [4.616, 8.362, 22.133], [2.865, 1.997, 21.845], [6.365, 7.249, 21.851], [2.862, 9.772, 21.649], [4.293, 7.027, 17.522], [0.781, 5.306, 17.077], [1.112, 9.732, 23.602], [1.115, 6.924, 23.662], [9.962, 0.678, 15.926], [1.116, 7.77, 20.11], [1.115, 8.361, 22.132], [10.019, 3.303, 12.722], [8.115, 3.117, 22.139], [9.726, 1.244, 19.801], [8.116, 6.926, 23.665], [4.615, 3.113, 22.136], [0.627, 2.614, 14.823], [4.019, 0.234, 16.394], [1.116, 1.673, 23.661], [9.863, 5.778, 23.24], [6.367, 2.0, 21.85], [7.841, 7.996, 20.04], [1.089, 1.736, 16.555], [6.366, 5.777, 23.24], [9.865, 2.001, 21.848], [1.113, 4.482, 23.607], [9.391, 7.142, 17.531], [1.427, 4.002, 13.385], [5.898, 0.429, 17.531], [2.864, 7.246, 21.847], [10.183, 2.118, 18.144], [8.114, 8.366, 22.136], [2.062, 3.779, 16.846], [8.337, 3.778, 18.451], [1.878, 5.864, 12.896], [9.374, 2.866, 11.095], [9.717, 6.933, 19.568], [8.26, 0.083, 19.109], [3.763, 4.074, 15.825], [8.126, 0.358, 16.896], [7.617, 0.919, 14.948], [5.965, 5.353, 13.272], [8.24, 8.685, 12.778], [2.09, 3.328, 11.654], [4.301, 5.826, 19.31], [5.605, 4.348, 14.777], [8.936, 5.353, 14.729], [2.274, 6.683, 17.878], [4.89, 0.826, 14.621], [2.257, 0.476, 15.638], [10.952, 5.355, 15.093], [6.423, 2.52, 15.298], [3.123, 3.564, 14.305], [6.412, 4.142, 18.828]]}, "run_times": ["melt and quench of 2 cells with the learned potential PET-MAD, 64 runs (166 atoms): 2,006 to 6,057 s each on 4 vCPUs (AMD EPYC, Intel Xeon).", "r²SCAN relaxation, 127 runs (166 atoms): 87 to 971 s each on 16 vCPUs (AMD EPYC, Intel Xeon).", "HSE06 single point, 4 runs (166 atoms): 554 to 1,938 s each on 16 vCPUs (AMD EPYC, Intel Xeon)."]}